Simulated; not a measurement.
{"formula": "La3Ni8Ag", "space_group": "R3m", "property": "optical response and colour of a metal", "method": {"name": "r²SCAN", "program": "dft", "known_error": "In our tests on 21 metals, its reflectance near 633 nm missed the measured one by 4 percentage points in the median, but by 19 to 28 in copper, TiN and AuAl₂, and in an earlier test by 38 in VN."}, "notes": ["The spectrum is that of independent particles, without local fields or spin–orbit coupling. The free electrons' damping isn't calculated, but taken as 0.1 eV. The transitions between bands are smeared by 0.1 eV, and their lifetimes, which would smooth peaks and dips, are left out.", "A reflectance is a flat surface's at normal incidence, and the colour is that of its mirror reflection in daylight. They and ε are means over polarisations. The film is free-standing and has that mean ε, and the sunlight is AM1.5G. The sphere is far smaller than the wavelength, and a value for a range is a mean over photon energy.", "r²SCAN misplaces the f levels of La, so the transitions from or to them are unreliable.", "The lowest plasmon is taken as the first energy at which ε₁ rises through zero with an ε₂ under 2, or under 5 if that zero is sharp. The strongest peak of energy loss can lie far higher. Over 8 eV ε₁ often grazes zero, so the plasmon can be many eV wide, and another zero could have counted. Its energy hasn't been tested against measurement."], "structure": {"cell": {"a": 5.056, "c": 25.102}, "sites": [["La", "3a", 0, 0, 0], ["La", "3a", 0, 0, 0.1283], ["La", "3a", 0, 0, 0.5136], ["Ni", "3a", 0, 0, 0.3175], ["Ni", "3a", 0, 0, 0.8186], ["Ni", "9b", 0.1686, 0.8314, 0.3997], ["Ni", "9b", 0.1676, 0.8324, 0.903], ["Ag", "3a", 0, 0, 0.6339]], "relaxed_in": "r²SCAN", "starting_structure": "a calculated one from the Alexandria database"}, "values": {"unscreened_plasma_energy_of_free_electrons_eV": 1.89, "least_unscreened_plasma_energy_over_polarisations_eV": 1.74, "polarisation_of_plasmon_and_onset": "across c", "lowest_plasmon_eV": 11.44, "interband_onset_eV": null, "reflectance_percent": {"450 nm": 53, "550 nm": 56, "633 nm": 55, "650 nm": 56}, "permittivity_at_633_nm": {"ε1": 0.86, "ε2": 22}, "interband_ε2": {"0.5 eV": 61, "0.75 eV": 54, "1 eV": 50, "1.25 eV": 46, "1.5 eV": 31, "2 eV": 22, "3 eV": 15, "5 eV": 8.7}, "colour_CIELAB": {"L*": 79, "a*": -1, "b*": 3, "C*": 3}, "sunlight_absorbed_by_an_opaque_piece_percent": 41, "daylight_through_a_10_nm_film_percent": 20, "width_of_hyperbolic_range_eV": 0.0, "absorption_of_a_small_sphere_in_water_um2_per_um3": {"400 to 700 nm": 14, "700 to 1350 nm": 4.1}, "mean_interband_ε2_from_800_to_2500_nm": 48}, "ground_state": {"method": "r²SCAN", "program": "dft", "energy_above_hull_meV_per_atom": 40, "magnetic_order": "none"}, "notes_on_the_results": {"notes": ["The free electrons' plasma energy is 1.89 eV (2.0 across c and 1.7 along c). The plasmon is given for light polarised across c, where the crystal conducts best. That polarisation's ε₁ first rises through zero at 0.19 eV, but with an ε₂ of 143 that is too damped to count as a plasmon. The lowest zero that is sharp, or has little loss, is the plasmon at 11.44 eV.", "For light polarised across c, the ε₂ of the transitions between bands is already over 1 at 0.3 eV, the lowest energy that is looked at, so no onset is given. A clear window, in which it stays under 1 just above the plasmon, is looked for only where the plasmon lies under 5 eV.", "The absorption of a small sphere of it in water has no strong, clear peak between 0.5 and 5 eV, but rises to 62 μm² per μm³ by 5 eV. The sphere's plasmon needs ε₁ near −3.5 and a small ε₂.", "From 2.97 eV to 3.25 eV, ε₁ is negative for one polarisation and positive for another, and that is the widest of several such stretches. But to count as hyperbolic it has to be larger in size than ε₂ in both, and no such range is 0.05 eV wide. Within that stretch it comes nearest at 3.12 eV, where ε is −1.0 + 16i across c and 0.66 + 15i along c."]}, "run_times": {"this_property": ["r²SCAN single point with independent-particle optics (12 atoms, 392 k-points, 232 bands, k·p interpolation between the k-points): 7.0 min on 4 vCPUs (Intel Xeon)."]}}